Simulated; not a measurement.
{"formula": "AgCNO", "space_group": "R-3", "property": "refractive index and optical absorption", "method": {"name": "r²SCAN by independent particles, moved to HSE06's gap, without excitons, local fields, phonons or spin–orbit coupling", "program": "dft", "known_error": "In our tests on 54 crystals with direct gaps over 1.2 eV, it missed the refractive index measured below the gap by 3% on average, while Abbe numbers were about a quarter too high, and absorption near the edge was often only half the measured."}, "notes": ["Local fields, which are strong in a molecule or a molecular ion, would lower the index most along its bonds, and can halve the birefringence, though they hardly changed a carbonate's.", "Coordinates of k are in the reciprocal axes of the conventional cell.", "The remaining notes are on the crystal's structure and ground state.", "A real form can lie above another if it is made at high pressure or temperature. DFT can also misrank two forms, as r²SCAN puts rutile above anatase, and hcp Co above bcc.", "r²SCAN puts Cu's and Ag's filled d levels too high, so such a compound's gap is typically 0.6 to 1.1 eV too narrow, and can close."], "caution": "The crystal's structure or ground state is in some doubt; see the notes after the results.", "values": {"refractive_index_at_long_wavelengths": 1.95, "electronic_permittivity": 3.8, "refractive_index_at_589_nm": 2.02, "refractive_index_at_589_nm_by_polarisation": {"across c": 1.82, "along c": 2.36}, "birefringence_at_long_wavelengths": 0.498, "birefringence_at_589_nm": 0.545, "abbe_number": 19, "onset_of_direct_absorption_at_1_per_μm_eV": 4.3, "onset_above_band_gap_eV": 0.01, "onset_of_direct_absorption_at_10_per_μm_eV": 4.62, "direct_absorption_at_589_nm_per_μm": 0, "efficiency_of_an_ideal_solar_cell_0.5_μm_thick_by_direct_absorption_percent": 0.0}, "structure": {"cell": {"a": 15.58, "c": 5.669}, "sites": [["Ag", "18f", 0.0574, 0.2018, 0.0054], ["C", "18f", 0.0511, 0.8377, 0.267], ["O", "18f", 0.0537, 0.6038, 0.3231], ["N", "18f", 0.0567, 0.8112, 0.4575]], "relaxed_in": "r²SCAN", "starting_structure": "a measured one from the Crystallography Open Database"}, "ground_state": {"method": "r²SCAN", "program": "dft", "energy_above_hull_meV_per_atom": 877, "magnetic_order": "none"}, "notes_on_the_results": {"notes": ["Every transition is moved up by 0.98 eV, which makes the least direct gap 4.30 eV, as in HSE06. That is also its band gap, to within 0.02 eV.", "The transition across r²SCAN's least direct gap, at a point near k = (0.33, 0.33, 0), is weak: its Kane energy 2|p|²/m is 0.46 eV, as a mean over polarisations (0.59 across c and 0.19 along c). That is summed over the 2 transitions within about 0.03 eV of the lowest. The first transition at that point whose mean Kane energy is 1 eV or more lies 0.51 eV higher.", "The polarisations' onsets lie close together: their spread, from where one reaches 1 per μm to where all do, is 0.01 eV.", "Up to 11 eV, the mean ε₂, smoothed by 0.1 eV, has peaks of 6.1 at 5.3 eV and 6.8 at 6.4 eV.", "The onsets share the error of HSE06's gap. In our tests on crystals other than halides to which it gave 4 to 6 eV, HSE06 missed 14 measured band gaps by 0.4 eV on average, nearly always too narrow, and 28 edges of absorption by as much, either way.", "The remaining notes are on the crystal's structure and ground state.", "Another structure of this formula, a measured one (COD 2310529) in space group P2_1/m, lies 646 meV per atom below the crystal."]}, "run_times": {"this_property": ["HSE06 single point with band energies (24 atoms, 16 k-points, bands at 4 k-points): 60 s on 16 vCPUs (Intel Xeon).", "r²SCAN single point with independent-particle optics (24 atoms, 54 k-points, 183 bands, k·p interpolation between the k-points): 2.2 min on 4 vCPUs (Intel Xeon).", "r²SCAN single point with independent-particle optics (24 atoms, 54 k-points, 1 k-point for the optics, 41 empty bands): 42 s on 4 vCPUs (Intel Xeon).", "Together these used 27 vCPU-minutes."]}}